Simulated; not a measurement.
{"formula": "SrCo2GeN", "space_group": "Cmcm", "property": "surface energy and work function", "of": {"face": "(1 0 0)", "termination": "SrCo2GeN, with SrCo2GeN at 1.95 Å beneath it as cut"}, "method": {"name": "r²SCAN on a slab", "program": "dft", "known_error": "In our r²SCAN tests on four faces of Fe and Ni, work functions were 0.25 to 1.0 eV too low, and Fe's mean surface energy matched measurement; other magnets' are untested."}, "notes": ["The slab was started in the crystal's magnetic order, and no other was tried at the face.", "The surface stress is rough: in our test on one face of a metal, it went from 0.8 to 1.9 N/m with the mesh and the thickness.", "The moments are sizes, for each element's outermost atoms, however deep those lie. Each is within a sphere whose radius is about 0.4 of its atom's shortest bond, so a change in that bond at the face changes the value by that alone.", "The cut breaks 21.3 Sr–Co (3.11 to 3.28 Å), 10.6 Co–Ge (2.48 Å), 10.6 Sr–N (2.66 Å) and 5.3 Sr–Ge (3.10 Å) bonds per nm², for the two new faces together.", "The slab is bare and stoichiometric. A learned potential (PET-OMat) chose its cut and starting positions, from which r²SCAN relaxed it. A reconstruction may have been missed, and no other thickness was tried.", "The remaining notes are on the crystal's structure and ground state.", "r²SCAN can give a metal moments that are too large, or that the real one lacks, and can choose the wrong order.", "r²SCAN puts the magnetic metals Cr, Fe and Co too low in energy beside many of their compounds, so this crystal's energy above the hull may be too high."], "structure": {"cell": {"a": 3.903, "b": 10.912, "c": 6.89}, "sites": [["Sr", "4c", 0, 0.449, 0.25], ["Co", "8f", 0, 0.1574, 0.0575], ["Ge", "4c", 0, 0.7279, 0.25], ["N", "4a", 0, 0, 0]], "relaxed_in": "r²SCAN", "starting_structure": "a calculated one from the Alexandria database", "slab": {"atoms": 60, "thickness_A": 11.7, "surface_cell": {"a": 6.89, "b": 10.91, "gamma": 90.0}}}, "values": {"surface_energy_J_per_m2": 1.5, "work_function_eV": 3.71, "tensile_surface_stress_averaged_over_directions_N_per_m": 0.8, "outer_atoms_move_out_from_slab_middle_A": {"Sr": 0.07, "Co": -0.2, "Ge": -0.01, "N": -0.07}, "moment_within_spheres_of_topmost_atoms_μB": {"Co": 1.34}, "their_moment_within_spheres_in_the_crystal_μB": {"Co": 1.26}}, "ground_state": {"method": "r²SCAN", "program": "dft", "energy_above_hull_meV_per_atom": 38, "magnetic_order": "antiferromagnetic"}, "run_times": {"this_property": ["The learned potential PET-OMat, first guess at the structure, which DFT may not use (20 atoms): 7 s on 4 vCPUs (AMD EPYC).", "The learned potential PET-OMat, screening and relaxations of candidate slabs, 4 runs: from 35 s (at most 96 atoms, 1 face) to 2.8 min (at most 96 atoms, 9 faces) on 16 vCPUs (Intel Xeon), summing to 7.1 min.", "r²SCAN relaxation in a fixed cell, 4 runs (spin-polarised, cell with vacuum): from 2.3 min (60 atoms, 24 k-points, 5 steps) to 6.2 min (100 atoms, 16 k-points, 5 steps) on 16 vCPUs, summing to 15 min.", "r²SCAN single point, 7 runs (spin-polarised): from 32 s (20 atoms, 680 k-points) to 12 min (100 atoms, 30 k-points, cell with vacuum) on 16 vCPUs, summing to 23 min.", "Together these used 12 vCPU-hours.", "These runs were for 4 cuts of its faces together."]}}